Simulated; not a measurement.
{"series": "The hop of an interstitial Si in crystals with a gap, at the charge +4", "what_changes": "the host", "about": "These values are gathered from the members' own records, and the series may have further members that aren't given here. A pair of members is compared in the methods that have both. The methods disagree on it if two put it in opposite orders, each by more than any stated margin, and it's otherwise too close to tell if one is within that margin. Signs are counted likewise. A percentage is null where the mean size is within the margin. Agreement between methods doesn't show that they're right.", "quantities": [{"quantity": "the migration volume, in Å³", "methods_and_checks": ["Plane-wave PAW DFT, from supercells' stresses, with each method on its own lattice. This kind missed its check against measurements. The main methods missed five measured migration volumes, all small, by 93% of their mean size on average. Only one was in a host with a gap, germanium, where r²SCAN has the right sign but over twice the size. No saddle's anisotropy was checked. A migration volume can depend on the supercell's size, mostly in oxides and Ge. In r²SCAN a larger supercell changed 13 of 77 migration volumes by over 10% and 0.5 Å³, with a median of 19% among those. Ten of them were among the 32 in oxides, and two among the five in Ge."], "members": [{"member": "anatase TiO2"}, {"member": "bixbyite In2O3", "note": "The atom that moves most is In."}, {"member": "bixbyite Y2O3"}, {"member": "monoclinic HfO2"}, {"member": "monoclinic ZrO2"}, {"member": "polar Hf0.5Zr0.5O2 with its cations ordered"}, {"member": "polar orthorhombic HfO2"}, {"member": "rhombohedral LaAlO3", "note": "The atom that moves most is O. This volume probably depends on the supercell."}, {"member": "rutile GeO2"}, {"member": "wurtzite AlN", "note": "The atom that moves most is Al. In its lowest form the added Si has taken a site of Al, and the lattice nearby has made room for the Al that it ousted.", "r²SCAN": 8.2, "HSE06": 8.2, "PBEsol": 7.9}, {"member": "wurtzite ZnO", "note": "The atom that moves most is Zn. In its lowest form the added Si has taken a site of Zn, and the lattice nearby has made room for the Zn that it ousted."}, {"member": "α-Al2O3"}]}]}